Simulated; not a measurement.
{"material": "A free film of α-PbO₂-type (Pbcn) TiO2 with (110) faces, 3 layers of cations thick, at its crystal's own lattice, bare", "series": ["A free film of α-PbO₂-type (Pbcn) TiO2 with (110) faces, at its crystal's own lattice, bare. What changes is the thickness.", "A free film of a compound in the phase α-PbO₂-type (Pbcn) with (110) faces, 3 layers of cations thick, at its crystal's own lattice, bare. What changes is the compound."], "method": "Plane-wave PAW DFT in VASP 6.6.1, with static nuclei and a 600 eV cutoff, on a neutral periodic film of Ti12O24 with 14 Å of vacuum and a dipole correction. It was cut from the crystal's r²SCAN+rVV10 structure (indexed on a cell of 4.535, 5.497 and 4.885 Å at 90.0°, 90.0° and 90.0°), with a face of 4.885 × 7.126 Å at 90.0°. Energies are on a 3×1 k-mesh that is shifted off Γ. Levels are on a 4×2 one with Γ, which can miss a band's edge, and so are HSE06's energies, as differences from r²SCAN+rVV10's. One-shot HSE06 is HSE06's energy and levels on r²SCAN+rVV10's orbitals, without self-consistency. There is no vibrational energy, substrate or electrode. The learned potential PET-MAD, with an electrostatic term of ours, relaxed 366 arrangements of a face on 2 cuts of the crystal, with the inside held, and then 15 whole films. With its steps, r²SCAN+rVV10 relaxed 1 structure. No larger cell was searched, and no other phase unless the film fell into it. Every atom was free, with no symmetry. The other functionals' values are single points on that structure and on its crystal's. By our own marks, a film keeps its phase if at most a twentieth of its middle layers' bonds break, as few are new, and as vectors they lie within 0.35 Å of the crystal's on average. A bond that moves by over 1.2 Å counts as broken.", "known_errors": ["r²SCAN+rVV10's bare surface energies, as means over Wulff shapes, against 17 measured on oxides, nearly all by calorimetry on powders: 28% off on average (our mark is 25%), and 7 are too large in size; the changes between them are 79% off (mark 50%), and 37 of 49 go the right way. This missed our marks. The measurements disagree too: monoclinic ZrO2 has 3.45 J/m² by its heat of solution (Radha et al., 2009), and 1.93 by that of adsorbing water (Drazin and Castro, 2015).", "r²SCAN+rVV10's shifts of the outer atoms, against 18 from diffraction on TiO2, Al2O3, MgO and ZnO: 64% off on average (our mark is 40%), and 12 are too large in size; 16 of 18 have the right sign. This missed our marks.", "The crystals' ionisation energies in HSE06, one-shot or self-consistent, against 9 from photoemission on oxides and GaN: 7% off on average (our mark is 10%), and 3 are too large in size; the changes between them are 71% off (mark 50%), and 24 of 27 go the right way. This missed our marks.", "A search with twice the effort, from another seed, found a lower form, by over 0.02 J/m², in 0 of 40 bare films that keep their phase. The largest gain was 0.00 J/m², or 0% of their mean surface energy.", "The records give the forms so found, but a film with no such start may have missed as much.", "In PBEsol, Quantum ESPRESSO's energies for each area differ from VASP's by 1.1% on average, in 82 of our bare films.", "On average over the 83 of our bare TiO2 films that had both, one-shot HSE06 differs from self-consistent HSE06 by 1.2% in the energy for each area, -0.04 eV (-0.4%) in the ionisation energy and +0.40 eV (+10.1%) in the gap.", "All these functionals put the anatase, brookite and α-PbO₂-type crystals under rutile, but calorimetry has the first two 27 and 7 meV per cation over it (Ranade et al., 2002), so comparisons of TiO2's phases are biased against rutile."], "thickness_at_the_crystal's_density_nm": 1.05, "r²SCAN+rVV10_phase": "Of the 36 bonds that its middle has as cut, it has broken 0, and it has made 0 new. As vectors they lie 0.21 Å from the crystal's. The coordination there is 5.8. So it keeps its phase.", "energies": {"about": "The film's energy over that of its crystal, for the area of its two faces, so it's their mean.", "surface_energy_J_per_m2": {"r²SCAN+rVV10": 1.349, "r²SCAN": 1.128, "PBEsol": 0.982, "LDA": 1.146, "one-shot HSE06": 0.956, "spread_as_percent_of_the_main_value": 29}, "the_compound's_usual_phase": "rutile (P4₂/mnm)", "the_film's_energy_over_that_phase's_crystal_meV_per_cation": {"r²SCAN+rVV10": 461.9, "r²SCAN": 388.9, "PBEsol": 332.7, "LDA": 386.6, "one-shot HSE06": 337.6}, "its_own_crystal's_part_of_that_meV_per_cation": {"r²SCAN+rVV10": -26.6, "r²SCAN": -19.5, "PBEsol": -23.0, "LDA": -28.2, "one-shot HSE06": -8.7}}, "r²SCAN+rVV10_stress": {"about": "The film's stress beyond its crystal's, as the mean of its two faces. It's positive where a face would shrink, and x is along the cell's first axis.", "surface_stress_N_per_m": {"xx": -5.19, "yy": -2.24, "xy": 0.0}}, "levels_eV": {"the_top's_vacuum_over_the_bottom's": {"r²SCAN+rVV10": 0.0, "r²SCAN": 0.0, "PBEsol": 0.0, "LDA": 0.0}, "about_the_edges": "Against the vacuum beside each face. The film's own edges are its last filled and first empty levels, wherever in the film they lie. The crystal's edges are those of the bulk, placed by the mean potential at the middle layers' cations, so they leave out surface states and confinement.", "the_film's_own_edges": {"r²SCAN+rVV10": {"top": {"ionisation_energy": 7.61, "electron_affinity": 4.57}, "bottom": {"ionisation_energy": 7.61, "electron_affinity": 4.57}, "gap": 3.04}, "one-shot HSE06": {"top": {"ionisation_energy": 8.32, "electron_affinity": 3.69}, "bottom": {"ionisation_energy": 8.32, "electron_affinity": 3.69}, "gap": 4.63}}, "the_crystal's_edges": {"r²SCAN+rVV10": {"top": {"ionisation_energy": 7.51, "electron_affinity": 4.45}, "bottom": {"ionisation_energy": 7.51, "electron_affinity": 4.45}, "gap": 3.05}, "one-shot HSE06": {"top": {"ionisation_energy": 8.17, "electron_affinity": 3.58}, "bottom": {"ionisation_energy": 8.17, "electron_affinity": 3.58}, "gap": 4.59}}, "a_triplet's_energy_over_this_state_in_r²SCAN+rVV10": "about 3.3. "}, "r²SCAN+rVV10_structure": {"about": "Coordinations are Hoppe's effective ones, with their weighted bond lengths. An anion's charge is Bader's, with its hydrogens'. A face's anions are those down to 1.2 Å under its outer layer of cations.", "space_group_within_0.05_A": "P2_1/c", "its_cut_leaves_two_like_faces": true, "the_crystal": {"coordination": 5.6, "bond_A": 1.941, "bader_charge_e": 2.36, "anions": ["8 O on 3 cations at 1.97 Å, -1.18 e"]}, "layers_of_cations_from_the_top": {"coordination": [5.1, 5.8, 5.1], "bond_A": [1.906, 1.938, 1.906], "bader_charge_e": [2.3, 2.35, 2.3]}, "spacings_between_them_A": [3.456, 3.456], "their_changes_from_the_crystal's_percent": [-1.2, -1.2], "each_face's_anions_and_any_foreign_ones_inside": {"top": ["2 O on 2 cations at 1.83 Å, -1.03 e", "4 O on 3 cations at 1.95 Å, -1.21 e"], "bottom": ["2 O on 2 cations at 1.83 Å, -1.03 e", "4 O on 3 cations at 1.95 Å, -1.21 e"]}, "cell_A": [[4.885, 0.0, 0.0], [0.0, 7.126, 0.0], [0.0, 0.0, 23.2]], "fractional_positions": {"O": "0.9410 0.8585 0.6992; 0.5581 0.3585 0.6992; 0.4190 0.9929 0.6718; 0.0801 0.4929 0.6718; 0.9144 0.1724 0.6357; 0.5848 0.6724 0.6357; 0.4213 0.3073 0.5956; 0.0779 0.8073 0.5956; 0.9193 0.4508 0.5527; 0.5799 0.9508 0.5527; 0.4196 0.5923 0.5175; 0.0797 0.0923 0.5175; 0.9196 0.7666 0.4825; 0.5796 0.2666 0.4825; 0.4193 0.9081 0.4473; 0.0799 0.4081 0.4473; 0.5780 0.5516 0.4044; 0.9213 0.0516 0.4044; 0.0848 0.6866 0.3643; 0.4145 0.1866 0.3643; 0.5802 0.8661 0.3282; 0.9191 0.3661 0.3282; 0.4411 0.5005 0.3008; 0.0582 0.0005 0.3008", "Ti": "0.2224 0.7434 0.6640; 0.2767 0.2434 0.6640; 0.7524 0.9364 0.6339; 0.7467 0.4363 0.6339; 0.2625 0.8297 0.5190; 0.2368 0.3297 0.5190; 0.7368 0.0291 0.4810; 0.7625 0.5291 0.4810; 0.2468 0.9227 0.3661; 0.2525 0.4227 0.3661; 0.7225 0.6156 0.3360; 0.7768 0.1156 0.3360"}}, "run_times": ["a crystal's r²SCAN+rVV10 relaxation in VASP, with steps from PET-MAD, 2 runs (12 to 24 atoms): 394 to 976 s each on 16 vCPUs (AMD EPYC, Intel Xeon).", "a search of the faces with the learned potential PET-MAD, 3 runs (36 atoms): 141 to 312 s each on 16 vCPUs (AMD EPYC).", "a film's r²SCAN+rVV10 relaxation in VASP, with steps from PET-MAD (36 atoms): 752 s on 16 vCPUs (Intel Xeon).", "relaxations with the learned potential PET-MAD (36 atoms): 19 s on 8 vCPUs (AMD EPYC).", "a film's single points in VASP, in r²SCAN+rVV10, r²SCAN, PBEsol and the LDA, with Bader's charges by critic2 (36 atoms): 586 s on 16 vCPUs (AMD EPYC).", "a film's r²SCAN+rVV10 single point in VASP, as a triplet (36 atoms): 1,327 s on 16 vCPUs (AMD EPYC).", "a film's one-shot HSE06 single point in VASP, after one in r²SCAN+rVV10 (36 atoms): 922 s on 16 vCPUs (AMD EPYC).", "a crystal's single points in VASP, in r²SCAN+rVV10, r²SCAN, PBEsol and the LDA, with Bader's charges by critic2, 2 runs (6 to 12 atoms): 170 to 214 s each on 8 vCPUs (AMD EPYC).", "a crystal's one-shot HSE06 single point in VASP, after one in r²SCAN+rVV10, 2 runs (12 atoms): 201 to 297 s each on 16 vCPUs (AMD EPYC, Intel Xeon).", "a crystal's single points in VASP, in r²SCAN+rVV10, r²SCAN, PBEsol and the LDA, with Bader's charges by critic2 (12 atoms): 270 s on 16 vCPUs (AMD EPYC).", "a crystal's r²SCAN+rVV10 relaxation in VASP, with steps from PET-MAD, 2 runs (6 atoms): 218 to 370 s each on 8 vCPUs (AMD EPYC, Intel Xeon).", "a crystal's one-shot HSE06 single point in VASP, after one in r²SCAN+rVV10 (6 atoms): 351 s on 8 vCPUs (AMD EPYC)."]}